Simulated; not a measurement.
{"material": "amorphous Y₀.₆Zn₀.₄O₁.₃ on InAs", "family": "amorphous insulators on silicon, germanium and other cubic channels", "design": {"channel": "InAs", "host": "Y", "guest": "Zn", "share": 0.4, "nitrogen": 0}, "what": "one periodic stack of amorphous Y₀.₆Zn₀.₄O₁.₃ and InAs(001), with two interfaces", "formula": "In48Y42Zn28As40O103", "method": "A stack is periodic, with two abrupt interfaces on InAs(001), and has no native oxide, interlayer, hydrogen or fixed charge. Both of the channel's faces end in In. The insulator has just enough extra anions to take the electrons of the faces' cut bonds. The insulator was melted and quenched between the faces by the learned potential PET-MAD, with every mass set to 25 u, under restraints that keep the channel whole, its back bonds free of anions, the anions apart and the film unpolarised. Then r²SCAN relaxed it for up to about eight steps at one k-point, with the channel's inner planes held, and lined up the two sides by the potentials at their atoms. The insulator's edges are medians over 6 cells of the glass alone, which PET-MAD quenched and r²SCAN relaxed. They are from PBE0 with 1/ε∞ of exact exchange, in one snapshot of PET-MAD's zero-point and 300 K vibrations. The channel's edges are HSE06's at r²SCAN's lattice, with the valence edge raised as spin–orbit coupling raises r²SCAN's. The code is our DFT code, but for the channel's lattice and spin–orbit shift and the glass's ε∞, which are VASP's.", "check_against_measurements": {"summary": "This method failed its check, against internal photoemission from one group on 12 channels and photoemission from seven groups on silicon. Between channels, a change in the insulator's conduction edge over the channel's valence edge was 0.68 eV off (root mean square), where 0.5 was allowed and predicting no change gives 0.70. A change of insulator was 0.69 eV off for electrons, against 0.64, and 0.87 for holes, against 0.92. Without silica, both were about twice as far off as predicting no change. Against internal photoemission, the conduction edges of insulators other than silica lay 0.5 eV too low on silicon, on average, and 0.5 eV too high on germanium. Barriers for holes were 0.7 eV too high on average, and Al₂O₃'s and HfO₂'s on silicon 0.9 to 2.3 eV too high. Nine of the alloy channels weren't compared, SiGe among them. The channel's gap, which the barrier for electrons subtracts, is unchecked, as are the density, the permittivity and the bonds.", "properties": {}}, "caveats": ["The potential feels no long-range field, and it sets where the ions near the interface end up, and so the interface's dipole. Melting eight pairs again in r²SCAN moved their mean barriers by up to 0.7 eV, and the standard errors leave that out.", "A stack has a gap if r²SCAN gives it over 0.3 eV at its one k-point. The others are averaged in, and the mean is unsound if they are the majority.", "By our own rule, a cell is partly crystallised if its cations' strongest Bragg peak is over half a perfect crystal's. Glassy ones have 0.15 to 0.4 of it, and some lie between.", "The hybrid's gaps of these glasses can miss those of real films by about 2 eV either way. Silica's is 9.9 eV against a measured 8.9 (Afanas'ev and Stesmans, 2000)."], "this_stack": {"electron_barrier_ev": 2.449, "hole_barrier_ev": 2.077, "r2scan_gap_at_one_k_point_ev": 1.242}, "mean_of_all_stacks": {"electron_barrier_ev": 2.36, "hole_barrier_ev": 2.172, "percent_with_a_gap": 100.0}, "partly_crystallised": false, "strongest_bragg_peak_of_the_cations": 0.196, "mean_atom_of_the_channel_faces": {"bonds_to_insulator_anions": 2.312, "bonds_to_insulator_cations": 0.125, "bonds_along_the_face": 0.0, "share_with_under_four_bonds": 0.0}, "largest_force_left_ev_angstrom": 0.126, "quench_ps": 14.4, "structure_from_learned_potential": {"lattice_angstrom": [[12.219, 0.0, 0.0], [0.0, 12.219, 0.0], [0.0, 0.0, 33.359]], "sites_fractional": [["In", 0.0471, 0.9785, 0.4794], ["In", 0.2786, 0.3273, 0.4581], ["In", 0.0299, 0.5432, 0.4423], ["In", 0.2517, 0.7343, 0.4711], ["In", 0.5228, 0.0117, 0.45], ["In", 0.7576, 0.2198, 0.4485], ["In", 0.517, 0.5053, 0.4574], ["In", 0.7142, 0.7302, 0.4718], ["As", 0.1368, 0.3897, 0.4051], ["As", 0.3752, 0.1478, 0.417], ["As", 0.1392, 0.8683, 0.4199], ["As", 0.3846, 0.6354, 0.4162], ["As", 0.6364, 0.3725, 0.4118], ["As", 0.906, 0.1047, 0.4147], ["As", 0.6374, 0.8683, 0.4109], ["As", 0.861, 0.6415, 0.4108], ["In", 0.9997, 0.2479, 0.3665], ["In", 0.2515, 0.0056, 0.3702], ["In", 0.0043, 0.7574, 0.3676], ["In", 0.2671, 0.5162, 0.3642], ["In", 0.5027, 0.2544, 0.3658], ["In", 0.7608, 0.0051, 0.3667], ["In", 0.5027, 0.7546, 0.3659], ["In", 0.7553, 0.5037, 0.3647], ["As", 0.125, 0.125, 0.3205], ["As", 0.375, 0.375, 0.3205], ["As", 0.125, 0.625, 0.3205], ["As", 0.375, 0.875, 0.3205], ["As", 0.625, 0.125, 0.3205], ["As", 0.875, 0.375, 0.3205], ["As", 0.625, 0.625, 0.3205], ["As", 0.875, 0.875, 0.3205], ["In", 0.0, 0.0, 0.2747], ["In", 0.25, 0.25, 0.2747], ["In", 0.0, 0.5, 0.2747], ["In", 0.25, 0.75, 0.2747], ["In", 0.5, 0.0, 0.2747], ["In", 0.75, 0.25, 0.2747], ["In", 0.5, 0.5, 0.2747], ["In", 0.75, 0.75, 0.2747], ["As", 0.125, 0.375, 0.2289], ["As", 0.375, 0.125, 0.2289], ["As", 0.125, 0.875, 0.2289], ["As", 0.375, 0.625, 0.2289], ["As", 0.625, 0.375, 0.2289], ["As", 0.875, 0.125, 0.2289], ["As", 0.625, 0.875, 0.2289], ["As", 0.875, 0.625, 0.2289], ["In", 0.0, 0.25, 0.1831], ["In", 0.25, 0.0, 0.1831], ["In", 0.0, 0.75, 0.1831], ["In", 0.25, 0.5, 0.1831], ["In", 0.5, 0.25, 0.1831], ["In", 0.75, 0.0, 0.1831], ["In", 0.5, 0.75, 0.1831], ["In", 0.75, 0.5, 0.1831], ["As", 0.125, 0.125, 0.1374], ["As", 0.375, 0.375, 0.1374], ["As", 0.125, 0.625, 0.1374], ["As", 0.375, 0.875, 0.1374], ["As", 0.625, 0.125, 0.1374], ["As", 0.875, 0.375, 0.1374], ["As", 0.625, 0.625, 0.1374], ["As", 0.875, 0.875, 0.1374], ["In", 0.9993, 0.0027, 0.0902], ["In", 0.2486, 0.2497, 0.0908], ["In", 0.9998, 0.4988, 0.0918], ["In", 0.2405, 0.7603, 0.0916], ["In", 0.4951, 0.0069, 0.0905], ["In", 0.7495, 0.2522, 0.0912], ["In", 0.4899, 0.5146, 0.0932], ["In", 0.7494, 0.7489, 0.0922], ["As", 0.1163, 0.3693, 0.0446], ["As", 0.3658, 0.123, 0.0415], ["As", 0.1286, 0.8865, 0.0411], ["As", 0.3674, 0.6402, 0.0456], ["As", 0.6278, 0.3971, 0.0498], ["As", 0.87, 0.1256, 0.0428], ["As", 0.6305, 0.8807, 0.0463], ["As", 0.8751, 0.6245, 0.0459], ["In", 0.0167, 0.2212, 0.9973], ["In", 0.2394, 0.9914, 0.9797], ["In", 0.9718, 0.78, 0.0045], ["In", 0.2435, 0.5024, 0.005], ["In", 0.4678, 0.2988, 0.0159], ["In", 0.7595, 0.9906, 0.9959], ["In", 0.4898, 0.7759, 0.0026], ["In", 0.746, 0.5085, 0.9979], ["Zn", 0.3983, 0.6861, 0.7133], ["O", 0.2051, 0.2332, 0.7884], ["O", 0.753, 0.0556, 0.7425], ["O", 0.29, 0.1393, 0.7175], ["Zn", 0.3375, 0.3985, 0.8376], ["O", 0.3045, 0.0428, 0.5757], ["O", 0.6311, 0.9617, 0.8243], ["O", 0.3956, 0.8146, 0.7828], ["Zn", 0.4686, 0.5175, 0.6384], ["Y", 0.243, 0.8772, 0.5782], ["Y", 0.1253, 0.2388, 0.7265], ["O", 0.7946, 0.3975, 0.8375], ["Zn", 0.3833, 0.1346, 0.8772], ["O", 0.7055, 0.2417, 0.8899], ["Y", 0.4059, 0.8553, 0.9169], ["O", 0.0981, 0.5394, 0.651], ["O", 0.8199, 0.1182, 0.83], ["Zn", 0.1618, 0.6219, 0.6044], ["O", 0.8429, 0.6636, 0.5043], ["Y", 0.7055, 0.5767, 0.6738], ["Y", 0.1241, 0.7618, 0.6846], ["O", 0.4163, 0.595, 0.7671], ["Y", 0.5993, 0.218, 0.5338], ["Zn", 0.8894, 0.136, 0.7423], ["O", 0.1968, 0.4671, 0.8202], ["Y", 0.9418, 0.9833, 0.829], ["Y", 0.8725, 0.7991, 0.9097], ["O", 0.1467, 0.1095, 0.4922], ["O", 0.2217, 0.8599, 0.9347], ["Zn", 0.9626, 0.0259, 0.6646], ["O", 0.8019, 0.9261, 0.8736], ["Y", 0.34, 0.6722, 0.8333], ["Y", 0.1148, 0.4785, 0.5331], ["O", 0.0967, 0.8891, 0.5363], ["Zn", 0.6211, 0.2906, 0.6313], ["Y", 0.9768, 0.7406, 0.5351], ["Y", 0.8548, 0.2865, 0.5638], ["Y", 0.3929, 0.4106, 0.5567], ["O", 0.9547, 0.9116, 0.7041], ["Y", 0.9648, 0.9837, 0.577], ["O", 0.3379, 0.8439, 0.8583], ["O", 0.7887, 0.3942, 0.9542], ["Zn", 0.8589, 0.5541, 0.8521], ["O", 0.9904, 0.8169, 0.8608], ["Y", 0.6853, 0.0608, 0.8811], ["Y", 0.4018, 0.3915, 0.92], ["O", 0.3622, 0.4051, 0.6271], ["O", 0.3144, 0.0999, 0.9284], ["Y", 0.5042, 0.4382, 0.7427], ["O", 0.3591, 0.5242, 0.8746], ["O", 0.8563, 0.2958, 0.7579], ["O", 0.9068, 0.8158, 0.5861], ["O", 0.7719, 0.6821, 0.8723], ["O", 0.4193, 0.8493, 0.6973], ["O", 0.0914, 0.4163, 0.7363], ["O", 0.9949, 0.2625, 0.938], ["O", 0.0451, 0.3686, 0.577], ["Y", 0.8282, 0.3186, 0.6888], ["O", 0.417, 0.8155, 0.5976], ["Y", 0.9306, 0.5047, 0.6133], ["Y", 0.4903, 0.0847, 0.9555], ["Zn", 0.8809, 0.2589, 0.8144], ["O", 0.5223, 0.2605, 0.9567], ["Y", 0.3141, 0.1095, 0.5165], ["Y", 0.8098, 0.4824, 0.4944], ["O", 0.189, 0.685, 0.8778], ["O", 0.4982, 0.0073, 0.8925], ["O", 0.2142, 0.3181, 0.5173], ["Zn", 0.6507, 0.3304, 0.9343], ["O", 0.0973, 0.0483, 0.8645], ["O", 0.1919, 0.6846, 0.7927], ["Y", 0.3949, 0.1938, 0.7762], ["O", 0.1964, 0.8996, 0.7205], ["O", 0.1804, 0.2881, 0.6642], ["Zn", 0.1669, 0.0901, 0.8129], ["Y", 0.1597, 0.8681, 0.8677], ["O", 0.5627, 0.0558, 0.5681], ["O", 0.1219, 0.1092, 0.9703], ["O", 0.3221, 0.7769, 0.5255], ["Y", 0.1579, 0.5071, 0.8875], ["O", 0.6477, 0.8673, 0.601], ["O", 0.8982, 0.959, 0.5097], ["O", 0.8651, 0.857, 0.7859], ["O", 0.3903, 0.4288, 0.4871], ["O", 0.3314, 0.425, 0.7107], ["O", 0.5471, 0.7129, 0.8455], ["O", 0.3315, 0.0783, 0.8262], ["O", 0.7716, 0.6143, 0.6135], ["Zn", 0.062, 0.9604, 0.744], ["Y", 0.2276, 0.5316, 0.753], ["O", 0.5165, 0.6279, 0.6771], ["Zn", 0.7796, 0.7789, 0.6148], ["Zn", 0.7518, 0.9794, 0.4976], ["Zn", 0.3337, 0.985, 0.7146], ["O", 0.867, 0.8803, 0.9705], ["Y", 0.6148, 0.6255, 0.9018], ["O", 0.665, 0.0438, 0.9487], ["Y", 0.7847, 0.4647, 0.774], ["Zn", 0.6925, 0.0889, 0.7948], ["O", 0.4899, 0.262, 0.7229], ["O", 0.2599, 0.5514, 0.5652], ["O", 0.195, 0.56, 0.9504], ["Y", 0.0527, 0.2275, 0.6242], ["Zn", 0.0137, 0.528, 0.7055], ["O", 0.624, 0.9634, 0.68], ["Y", 0.138, 0.1854, 0.9091], ["O", 0.0, 0.7029, 0.9479], ["O", 0.6566, 0.0999, 0.4798], ["Zn", 0.4302, 0.1205, 0.5941], ["O", 0.4191, 0.2285, 0.5471], ["O", 0.0774, 0.045, 0.6247], ["O", 0.4415, 0.278, 0.8713], ["O", 0.8824, 0.6012, 0.7986], ["O", 0.5826, 0.1946, 0.8034], ["Y", 0.8741, 0.3306, 0.8982], ["O", 0.5772, 0.4518, 0.9023], ["O", 0.9712, 0.1828, 0.6917], ["O", 0.0289, 0.6029, 0.5702], ["O", 0.4829, 0.5774, 0.582], ["O", 0.622, 0.4465, 0.6331], ["Y", 0.5962, 0.1169, 0.7124], ["O", 0.3688, 0.4051, 0.9848], ["O", 0.0054, 0.281, 0.851], ["O", 0.638, 0.5808, 0.4925], ["O", 0.2494, 0.6538, 0.7048], ["O", 0.8193, 0.4609, 0.5576], ["O", 0.5094, 0.7268, 0.9422], ["O", 0.7038, 0.2034, 0.6714], ["Y", 0.7776, 0.8764, 0.7206], ["Y", 0.6521, 0.5307, 0.572], ["Zn", 0.5571, 0.6462, 0.7909], ["O", 0.8732, 0.4995, 0.6819], ["O", 0.8945, 0.3242, 0.6286], ["O", 0.9793, 0.4397, 0.4892], ["O", 0.7555, 0.6242, 0.9505], ["Y", 0.5236, 0.8923, 0.5495], ["Y", 0.5961, 0.3427, 0.8408], ["Zn", 0.1159, 0.3351, 0.8176], ["Zn", 0.2268, 0.4494, 0.661], ["O", 0.683, 0.4433, 0.7199], ["O", 0.4706, 0.0218, 0.7546], ["Y", 0.3649, 0.2668, 0.6747], ["O", 0.1695, 0.77, 0.6215], ["O", 0.1159, 0.6351, 0.4867], ["O", 0.1151, 0.9041, 0.7995], ["O", 0.4336, 0.3625, 0.7958], ["Zn", 0.0904, 0.2246, 0.5269], ["Zn", 0.9024, 0.5753, 0.9378], ["Y", 0.6785, 0.0506, 0.6214], ["O", 0.9617, 0.5009, 0.8931], ["O", 0.9826, 0.1627, 0.5594], ["Zn", 0.5146, 0.8629, 0.7439], ["O", 0.4311, 0.9864, 0.5002], ["Zn", 0.2424, 0.8213, 0.7691], ["Zn", 0.1622, 0.7093, 0.9371], ["O", 0.8471, 0.0243, 0.6247], ["O", 0.7654, 0.2963, 0.5038], ["O", 0.497, 0.175, 0.6417], ["O", 0.2285, 0.3397, 0.8979], ["Zn", 0.3722, 0.6739, 0.5658], ["Y", 0.5442, 0.8099, 0.6507], ["Y", 0.0064, 0.7272, 0.791], ["O", 0.725, 0.7592, 0.6746], ["O", 0.64, 0.7772, 0.7624], ["Y", 0.4525, 0.9468, 0.8214], ["O", 0.6573, 0.8571, 0.5077], ["O", 0.5697, 0.3901, 0.5466], ["O", 0.7025, 0.2172, 0.5864], ["O", 0.0222, 0.0954, 0.7717], ["Y", 0.719, 0.8065, 0.8236], ["O", 0.4133, 0.9259, 0.9782], ["O", 0.6199, 0.4973, 0.797], ["O", 0.0238, 0.6727, 0.7292]]}, "structure_after_r2scan": {"lattice_angstrom": [[12.219, 0.0, 0.0], [0.0, 12.219, 0.0], [0.0, 0.0, 33.359]], "sites_fractional": [["In", 0.0417, 0.958, 0.4808], ["In", 0.269, 0.3142, 0.4569], ["In", 0.0234, 0.5359, 0.4422], ["In", 0.2535, 0.7125, 0.4704], ["In", 0.515, 0.9978, 0.449], ["In", 0.7551, 0.2013, 0.4479], ["In", 0.521, 0.4698, 0.4698], ["In", 0.7173, 0.7118, 0.4727], ["As", 0.1327, 0.3855, 0.4037], ["As", 0.3731, 0.1421, 0.4169], ["As", 0.1406, 0.8563, 0.4203], ["As", 0.3957, 0.6161, 0.4191], ["As", 0.6364, 0.3616, 0.414], ["As", 0.9063, 0.0933, 0.4134], ["As", 0.6369, 0.8597, 0.4109], ["As", 0.8592, 0.6384, 0.4099], ["In", 0.9955, 0.2441, 0.3669], ["In", 0.2481, 0.0006, 0.3711], ["In", 0.003, 0.7556, 0.3678], ["In", 0.2675, 0.5149, 0.3659], ["In", 0.5003, 0.2516, 0.3663], ["In", 0.755, 0.9998, 0.3669], ["In", 0.4969, 0.7478, 0.3675], ["In", 0.7503, 0.4988, 0.3657], ["As", 0.125, 0.125, 0.3205], ["As", 0.375, 0.375, 0.3205], ["As", 0.125, 0.625, 0.3205], ["As", 0.375, 0.875, 0.3205], ["As", 0.625, 0.125, 0.3205], ["As", 0.875, 0.375, 0.3205], ["As", 0.625, 0.625, 0.3205], ["As", 0.875, 0.875, 0.3205], ["In", 0.0, 0.0, 0.2747], ["In", 0.25, 0.25, 0.2747], ["In", 0.0, 0.5, 0.2747], ["In", 0.25, 0.75, 0.2747], ["In", 0.5, 0.0, 0.2747], ["In", 0.75, 0.25, 0.2747], ["In", 0.5, 0.5, 0.2747], ["In", 0.75, 0.75, 0.2747], ["As", 0.125, 0.375, 0.2289], ["As", 0.375, 0.125, 0.2289], ["As", 0.125, 0.875, 0.2289], ["As", 0.375, 0.625, 0.2289], ["As", 0.625, 0.375, 0.2289], ["As", 0.875, 0.125, 0.2289], ["As", 0.625, 0.875, 0.2289], ["As", 0.875, 0.625, 0.2289], ["In", 0.0, 0.25, 0.1831], ["In", 0.25, 0.0, 0.1831], ["In", 0.0, 0.75, 0.1831], ["In", 0.25, 0.5, 0.1831], ["In", 0.5, 0.25, 0.1831], ["In", 0.75, 0.0, 0.1831], ["In", 0.5, 0.75, 0.1831], ["In", 0.75, 0.5, 0.1831], ["As", 0.125, 0.125, 0.1374], ["As", 0.375, 0.375, 0.1374], ["As", 0.125, 0.625, 0.1374], ["As", 0.375, 0.875, 0.1374], ["As", 0.625, 0.125, 0.1374], ["As", 0.875, 0.375, 0.1374], ["As", 0.625, 0.625, 0.1374], ["As", 0.875, 0.875, 0.1374], ["In", 0.9989, 0.0013, 0.0893], ["In", 0.2478, 0.2489, 0.0903], ["In", 0.0003, 0.4975, 0.0916], ["In", 0.242, 0.7578, 0.091], ["In", 0.4941, 0.0063, 0.0902], ["In", 0.7496, 0.2511, 0.091], ["In", 0.4908, 0.5124, 0.0927], ["In", 0.7494, 0.7481, 0.0921], ["As", 0.1112, 0.3638, 0.0437], ["As", 0.3593, 0.1154, 0.0417], ["As", 0.1236, 0.8788, 0.0406], ["As", 0.3652, 0.6337, 0.0448], ["As", 0.6238, 0.3906, 0.0489], ["As", 0.8641, 0.1198, 0.0423], ["As", 0.6264, 0.8757, 0.0464], ["As", 0.8691, 0.6172, 0.0461], ["In", 0.0115, 0.2122, 0.9965], ["In", 0.2307, 0.9779, 0.9781], ["In", 0.9671, 0.7684, 0.0037], ["In", 0.2407, 0.4952, 0.0042], ["In", 0.4635, 0.289, 0.0155], ["In", 0.7549, 0.9808, 0.9951], ["In", 0.4872, 0.7693, 0.0019], ["In", 0.7394, 0.5023, 0.9969], ["Zn", 0.3856, 0.662, 0.7104], ["O", 0.1946, 0.2205, 0.7875], ["O", 0.7426, 0.0337, 0.7423], ["O", 0.28, 0.1199, 0.7182], ["Zn", 0.3246, 0.3755, 0.838], ["O", 0.2989, 0.0201, 0.5748], ["O", 0.6179, 0.9414, 0.8243], ["O", 0.382, 0.7954, 0.7831], ["Zn", 0.4571, 0.4933, 0.6364], ["Y", 0.2366, 0.855, 0.5782], ["Y", 0.1156, 0.2177, 0.7259], ["O", 0.7834, 0.3769, 0.8366], ["Zn", 0.373, 0.1169, 0.8763], ["O", 0.6973, 0.225, 0.8906], ["Y", 0.3945, 0.841, 0.9168], ["O", 0.0868, 0.508, 0.6488], ["O", 0.8085, 0.0964, 0.8298], ["Zn", 0.1513, 0.597, 0.6048], ["O", 0.8476, 0.6396, 0.5029], ["Y", 0.6925, 0.5533, 0.6719], ["Y", 0.1133, 0.7459, 0.6838], ["O", 0.4077, 0.5748, 0.7644], ["Y", 0.5921, 0.1976, 0.531], ["Zn", 0.8798, 0.114, 0.7427], ["O", 0.1861, 0.4496, 0.8201], ["Y", 0.9292, 0.9589, 0.8294], ["Y", 0.8584, 0.7806, 0.9109], ["O", 0.1356, 0.0926, 0.4936], ["O", 0.2117, 0.8441, 0.934], ["Zn", 0.9498, 0.0054, 0.6646], ["O", 0.786, 0.9044, 0.8736], ["Y", 0.3281, 0.6528, 0.8329], ["Y", 0.1106, 0.4566, 0.5311], ["O", 0.0909, 0.868, 0.5366], ["Zn", 0.6078, 0.2664, 0.6325], ["Y", 0.976, 0.7175, 0.5353], ["Y", 0.8451, 0.2582, 0.5644], ["Y", 0.3795, 0.3891, 0.555], ["O", 0.9438, 0.8918, 0.7043], ["Y", 0.9562, 0.9586, 0.5771], ["O", 0.3288, 0.8243, 0.8584], ["O", 0.7833, 0.388, 0.9528], ["Zn", 0.8465, 0.535, 0.8511], ["O", 0.9789, 0.8047, 0.8643], ["Y", 0.6747, 0.043, 0.8804], ["Y", 0.3925, 0.3772, 0.9196], ["O", 0.3524, 0.3789, 0.6257], ["O", 0.3035, 0.0835, 0.9281], ["Y", 0.4947, 0.4159, 0.7419], ["O", 0.348, 0.5059, 0.8738], ["O", 0.8447, 0.2738, 0.757], ["O", 0.9002, 0.7892, 0.5867], ["O", 0.761, 0.6629, 0.871], ["O", 0.4106, 0.8255, 0.6969], ["O", 0.082, 0.3965, 0.7356], ["O", 0.9864, 0.247, 0.9369], ["O", 0.0415, 0.3306, 0.5705], ["Y", 0.82, 0.297, 0.6879], ["O", 0.4095, 0.7914, 0.597], ["Y", 0.917, 0.4834, 0.6125], ["Y", 0.4823, 0.0718, 0.9547], ["Zn", 0.8673, 0.2375, 0.814], ["O", 0.516, 0.2472, 0.957], ["Y", 0.3037, 0.0953, 0.5169], ["Y", 0.8077, 0.4591, 0.4951], ["O", 0.1763, 0.6674, 0.8759], ["O", 0.487, 0.9932, 0.8923], ["O", 0.2157, 0.2933, 0.5168], ["Zn", 0.6443, 0.318, 0.9343], ["O", 0.0871, 0.0311, 0.8633], ["O", 0.1818, 0.6599, 0.7903], ["Y", 0.385, 0.1749, 0.776], ["O", 0.1872, 0.8805, 0.7201], ["O", 0.1715, 0.2621, 0.6633], ["Zn", 0.1519, 0.0839, 0.8135], ["Y", 0.1491, 0.8515, 0.8663], ["O", 0.5569, 0.0342, 0.5658], ["O", 0.1132, 0.0966, 0.9705], ["O", 0.3196, 0.7582, 0.5254], ["Y", 0.148, 0.4896, 0.8868], ["O", 0.6376, 0.8461, 0.5998], ["O", 0.8903, 0.928, 0.5082], ["O", 0.8529, 0.8336, 0.7862], ["O", 0.3646, 0.4286, 0.487], ["O", 0.3219, 0.4012, 0.7091], ["O", 0.5367, 0.6902, 0.8445], ["O", 0.3176, 0.06, 0.8255], ["O", 0.758, 0.5908, 0.6114], ["Zn", 0.0516, 0.9388, 0.7445], ["Y", 0.2219, 0.5075, 0.7526], ["O", 0.5052, 0.6049, 0.6742], ["Zn", 0.7686, 0.7556, 0.6136], ["Zn", 0.7445, 0.9582, 0.4961], ["Zn", 0.3257, 0.9641, 0.7162], ["O", 0.8623, 0.8698, 0.9705], ["Y", 0.6042, 0.6098, 0.901], ["O", 0.6554, 0.0268, 0.9484], ["Y", 0.774, 0.4427, 0.7732], ["Zn", 0.6807, 0.0677, 0.7943], ["O", 0.4817, 0.2394, 0.7224], ["O", 0.2507, 0.5294, 0.5652], ["O", 0.1905, 0.5461, 0.9491], ["Y", 0.0453, 0.2009, 0.6233], ["Zn", 0.0047, 0.508, 0.7037], ["O", 0.6171, 0.9412, 0.6785], ["Y", 0.1293, 0.1684, 0.9085], ["O", 0.9899, 0.6841, 0.9485], ["O", 0.6519, 0.0822, 0.4787], ["Zn", 0.4258, 0.0977, 0.5931], ["O", 0.4157, 0.2099, 0.548], ["O", 0.0681, 0.0203, 0.6248], ["O", 0.431, 0.2612, 0.8713], ["O", 0.8731, 0.5773, 0.7971], ["O", 0.5688, 0.1716, 0.8054], ["Y", 0.8654, 0.3144, 0.8971], ["O", 0.5678, 0.4359, 0.9018], ["O", 0.9608, 0.1612, 0.6915], ["O", 0.0204, 0.5734, 0.5691], ["O", 0.4732, 0.549, 0.5795], ["O", 0.61, 0.4214, 0.6296], ["Y", 0.587, 0.093, 0.7114], ["O", 0.3664, 0.3975, 0.9847], ["O", 0.9937, 0.2632, 0.8496], ["O", 0.642, 0.5669, 0.4963], ["O", 0.235, 0.6315, 0.7037], ["O", 0.8114, 0.434, 0.5581], ["O", 0.5036, 0.7164, 0.9417], ["O", 0.6956, 0.1816, 0.6707], ["Y", 0.7666, 0.8531, 0.7206], ["Y", 0.6427, 0.5062, 0.5693], ["Zn", 0.5465, 0.6231, 0.7902], ["O", 0.862, 0.4785, 0.6799], ["O", 0.8911, 0.3029, 0.6276], ["O", 0.9762, 0.4241, 0.4866], ["O", 0.7477, 0.6165, 0.9495], ["Y", 0.5129, 0.871, 0.5476], ["Y", 0.5856, 0.3235, 0.841], ["Zn", 0.0996, 0.3223, 0.8151], ["Zn", 0.2174, 0.4238, 0.6603], ["O", 0.6728, 0.4219, 0.7183], ["O", 0.4603, 0.9995, 0.7535], ["Y", 0.3558, 0.2418, 0.6742], ["O", 0.1582, 0.7468, 0.6206], ["O", 0.1133, 0.6202, 0.4871], ["O", 0.0958, 0.8727, 0.7985], ["O", 0.4194, 0.3435, 0.7948], ["Zn", 0.0786, 0.2089, 0.5281], ["Zn", 0.8935, 0.5555, 0.9371], ["Y", 0.6678, 0.0284, 0.6202], ["O", 0.9525, 0.484, 0.8917], ["O", 0.9689, 0.132, 0.5586], ["Zn", 0.5012, 0.8361, 0.7444], ["O", 0.4221, 0.9721, 0.4988], ["Zn", 0.2299, 0.798, 0.768], ["Zn", 0.1504, 0.6937, 0.9351], ["O", 0.8375, 0.0089, 0.6227], ["O", 0.7646, 0.2729, 0.5037], ["O", 0.4885, 0.147, 0.6423], ["O", 0.2193, 0.3227, 0.8981], ["Zn", 0.3639, 0.6513, 0.5659], ["Y", 0.5356, 0.7884, 0.6503], ["Y", 0.9958, 0.7037, 0.7883], ["O", 0.7145, 0.7352, 0.6742], ["O", 0.6295, 0.7554, 0.7619], ["Y", 0.44, 0.9292, 0.8207], ["O", 0.6488, 0.8361, 0.5067], ["O", 0.5563, 0.3788, 0.5305], ["O", 0.6858, 0.2019, 0.5853], ["O", 0.0152, 0.0753, 0.7716], ["Y", 0.7062, 0.7867, 0.8235], ["O", 0.405, 0.9143, 0.9784], ["O", 0.6086, 0.4732, 0.7957], ["O", 0.0078, 0.656, 0.726]]}, "definitions": "The barrier for holes is the channel's valence edge less the insulator's, and that for electrons is the insulator's conduction edge less the channel's. By our own rule, the glass's valence edge passes over one filled level for every 20 anions, which in oxides usually puts it 0.2 to 0.7 eV under the highest, and with nitrogen can put it further. Its conduction edge passes over up to as many empty levels that are spread over fewer than ten atoms.", "run_times": ["r²SCAN and HSE06 on the channel's crystal in our DFT code (8 atoms): 52 s on 16 vCPUs (AMD EPYC).", "melt, quench and vibrations of the glass with PET-MAD, 6 runs (108 atoms): 1,004 to 2,085 s each on 4 vCPUs (AMD EPYC, Intel Xeon).", "r²SCAN relaxation of the glass in our DFT code, 6 runs (108 atoms): 96 to 757 s each on 16 vCPUs (AMD EPYC, Intel Xeon).", "levels of the glass in our DFT code, once with HSE06 and twice with dielectric-dependent PBE0, 6 runs (108 atoms): 250 to 491 s each on 16 vCPUs (AMD EPYC, Intel Xeon).", "melt and quench of the insulator on the channel with PET-MAD, 10 runs (261 atoms): 808 to 1,830 s each on 16 vCPUs (AMD EPYC, Intel Xeon).", "r²SCAN relaxation of the stack in our DFT code, 10 runs (261 atoms): 241 to 1,150 s each on 16 vCPUs (AMD EPYC, Intel Xeon)."]}